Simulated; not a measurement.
{"formula": "CsEuInTe3", "space_group": "Cmcm", "property": "band gap", "method": {"name": "HSE06, without phonons or spin–orbit coupling", "program": "our DFT code", "known_error": "In our tests on three rock-salt chalcogenides of divalent europium, HSE06's gap was 1 to 1.5 eV narrower than the measured one, and we have no test on its other compounds."}, "notes": ["With divalent europium this gap depends on the code: VASP's is usually about 0.3 eV narrower than our DFT code's.", "Spin–orbit coupling, which is left out, may narrow this gap.", "In our tests on 257 tellurides, it took 0.2 eV off the gap in the median, and up to 0.6.", "HSE06 with spin–orbit coupling isn't set up here for magnets.", "The remaining notes are on the crystal's structure and ground state.", "r²SCAN can make the volume of a compound of divalent Eu 5% too small."], "caution": "The crystal's structure or ground state is in some doubt; see the notes after the results.", "structure": {"cell": {"a": 4.653, "b": 16.752, "c": 12.318}, "sites": [["Cs", "4c", 0, 0.2554, 0.25], ["Eu", "4a", 0, 0, 0], ["In", "4c", 0, 0.5423, 0.25], ["Te", "4c", 0, 0.9375, 0.25], ["Te", "8f", 0, 0.3694, 0.5605]], "relaxed_in": "r²SCAN+rVV10", "starting_structure": "a calculated one from the Open Quantum Materials Database"}, "values": {"band_gap_eV": 0.93, "gap_type": "direct", "valence_top_at": "Γ", "conduction_bottom_at": "Γ", "least_direct_gap_eV": 0.93, "band_gap_with_spin_orbit_eV": null}, "ground_state": {"method": "r²SCAN+rVV10", "program": "our DFT code", "energy_above_hull_meV_per_atom": 35, "band_gap_eV": 0.0, "band_gap_with_spin_orbit_eV": 0.0, "magnetic_order": "antiferromagnetic", "kind_of_order_is_decided_in_this_method": false}, "notes_on_the_results": {"notes": ["The structure was relaxed as a metal's, since r²SCAN+rVV10 leaves it no gap.", "The remaining notes are on the crystal's structure and ground state.", "The magnetic order is undecided, since the lowest states are too close to rank with confidence.", "r²SCAN puts europium's filled 4f states too high, which often closes a gap. In that functional the crystal's electrons nearly fill whole bands, so the real one may well be a semiconductor.", "Spin–orbit coupling takes the ground state's density of states at the Fermi level from 0.36 to 0.61 per eV per atom. So large a change may come from a sharp peak, and is then unreliable.", "r²SCAN+rVV10 can choose the wrong magnetic order in a metal."]}, "run_times": {"this_property": ["Our DFT code, HSE06 single point with band energies, 3 runs (12 atoms, 48 k-points, spin-polarised): from 58 s to 1.9 min (both of those: bands at 3 k-points) on 32 vCPUs (Intel Xeon), summing to 4.5 min.", "Our DFT code, PBEsol+U single point, 2 runs (12 atoms, 10 k-points, spin-polarised): 20 s each on 4 vCPUs (Intel Xeon).", "Our DFT code, PBEsol+U search for the lowest filling of the orbitals (12 atoms, 10 k-points, spin-polarised, light settings): 52 s on 4 vCPUs (Intel Xeon).", "Together these used 2.5 vCPU-hours."]}}